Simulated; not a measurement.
{"formula": "SrPuO2(TeO3)2", "space_group": "C2/m", "property": "band gap", "method": {"name": "HSE06, without phonons or spin–orbit coupling", "program": "dft", "known_error": "We have no test on such magnets, and in our tests on four magnetic dioxides of actinides HSE06 missed the measured gap by 0.3 eV on average."}, "notes": ["The least direct gap is taken within one spin.", "HSE06's band edges were sought on its k-mesh, at points where the ground state's bands lie at or near their edges, and where its own levels pointed to a narrower gap. So a place that symmetry doesn't fix is usually taken from those bands, and is only rough.", "Spin–orbit coupling, which is left out, splits a partly filled f shell, and may change this gap markedly.", "Coordinates of k are in the reciprocal axes of the conventional cell.", "The remaining notes are on the crystal's structure and ground state.", "A partly filled 5f shell has several states in r²SCAN, and a calculation can end in one that is up to 0.1 eV per atom above the lowest, with another gap and another ranking of the magnetic orders.", "r²SCAN puts the filled 5f levels of plutonium too high and the empty ones too low, so the real gap may be much wider than r²SCAN's, as it was by 1.5 to 2 eV in our tests of three dioxides.", "r²SCAN+rVV10 can choose the wrong magnetic order, or give one to a crystal that really has none."], "caution": "The crystal's structure or ground state is in some doubt; see the notes after the results.", "values": {"band_gap_eV": 2.97, "gap_type": "indirect, but nearly direct", "valence_top_at": "near k = (0, 0.5, 0.33)", "conduction_bottom_at": "zone-boundary point k = (0.5, 0.5, 0)", "least_direct_gap_eV": 2.99, "least_direct_gap_at": "near k = (0.07, 0.48, −0.31)", "band_gap_with_spin_orbit_eV": null}, "structure": {"cell": {"a": 13.19, "b": 5.745, "c": 5.389, "beta": 110.64}, "sites": [["Sr", "2a", 0, 0, 0], ["Pu", "2d", 0, 0.5, 0.5], ["Te", "4i", 0.2101, 0, 0.7215], ["O", "4i", 0.1768, 0, 0.3606], ["O", "4i", 0.4303, 0, 0.7284], ["O", "8j", 0.1102, 0.2283, 0.7536]], "relaxed_in": "r²SCAN+rVV10", "starting_structure": "a calculated one from the Alexandria database"}, "ground_state": {"method": "r²SCAN+rVV10", "program": "dft", "energy_above_hull_meV_per_atom": 106, "band_gap_eV": 1.47, "band_gap_with_spin_orbit_eV": 1.3, "magnetic_order": "ferromagnetic", "kind_of_order_is_decided_in_this_method": false}, "notes_on_the_results": {"notes": ["Both edges belong to the majority spin.", "HSE06 with spin–orbit coupling isn't set up here for magnets. The change that the coupling makes in r²SCAN+rVV10 would leave a gap of 2.80 eV, but what it does to this partly filled shell there needn't hold in HSE06.", "The remaining notes are on the crystal's structure and ground state.", "The ground state's moments on plutonium are the spins alone, without the orbital moments that spin–orbit coupling brings. The real moments on plutonium, and their order, may be quite different, or they may vanish.", "The magnetic order is undecided, since the lowest states are too close to rank with confidence."]}, "run_times": {"this_property": ["HSE06 single point with band energies, 2 runs (12 atoms, 48 k-points, bands at 7 k-points, spin-polarised): 5.2 to 6.7 min each on 16 vCPUs (Intel Xeon).", "PBEsol+U single point, 3 runs (12 atoms, 16 k-points, spin-polarised): 11 to 30 s each on 4 vCPUs (Intel Xeon), summing to 65 s.", "PBEsol+U search for the lowest filling of the orbitals (12 atoms, 16 k-points, spin-polarised, light settings): 81 s on 4 vCPUs (Intel Xeon).", "Together these used 3.3 vCPU-hours."]}}